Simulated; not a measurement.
{"formula": "Ba3Cu2Sn4", "space_group": "C2/m", "property": "electric field gradients and quadrupole couplings", "method": {"name": "r²SCAN", "program": "dft", "known_error": "In our tests on 74 crystals, 83 quadrupole couplings of various elements lay typically 10% from the measured ones, and within 25% four times in five, though small ones can be far off."}, "notes": ["The gradients are for atoms at rest. Vzz is the tensor's principal value of largest size. A coupling is the size of eQVzz/h, for the isotope's tabulated quadrupole moment Q (Stone, IAEA, INDC(NDS)-0833, 2021). A site's number counts its element's sites in the structure's order.", "Spin–orbit coupling is left out, which can move the gradients at and beside Sn. In our tests it moved some heavy elements' by next to nothing, and Bi's in Bi₂Se₃ by over half.", "At Ba1, Ba2, Sn1 and Sn2, a coarser mesh of k-points may change the gradient by up to a quarter, or by 0.04 × 10²¹ V/m² where it is small."], "values": {"sites": {"Ba1": {"Vzz_1e21_V_per_m2": -2.74, "asymmetry": 0.08, "isotope": "137Ba", "quadrupole_coupling_size_MHz": 15.6, "highest_NQR_line_MHz": 7.82}, "Ba2": {"Vzz_1e21_V_per_m2": -2.98, "asymmetry": 0.56, "isotope": "137Ba", "quadrupole_coupling_size_MHz": 17.0, "highest_NQR_line_MHz": 8.93}, "Cu": {"Vzz_1e21_V_per_m2": 3.73, "asymmetry": 0.2, "Vzz_axis": "at 89° to its shortest bond (to Sn)", "isotope": "63Cu", "quadrupole_coupling_size_MHz": 19.8, "highest_NQR_line_MHz": 9.98}, "Sn1": {"Vzz_1e21_V_per_m2": 11.4, "asymmetry": 0.28}, "Sn2": {"Vzz_1e21_V_per_m2": 10.7, "asymmetry": 0.66}}}, "structure": {"cell": {"a": 13.074, "b": 4.635, "c": 9.545, "beta": 95.28}, "sites": [["Ba", "2a", 0, 0, 0], ["Ba", "4i", 0.3385, 0, 0.3388], ["Cu", "4i", 0.3928, 0, 0.7155], ["Sn", "4i", 0.0603, 0, 0.3794], ["Sn", "4i", 0.2829, 0, 0.9263]], "relaxed_in": "r²SCAN", "starting_structure": "a calculated one from the Alexandria database"}, "ground_state": {"method": "r²SCAN", "program": "dft", "energy_above_hull_meV_per_atom": 40, "magnetic_order": "none"}, "notes_on_the_results": {"notes": ["By Löwdin's projections, Cu's d orbitals hold 9.76 electrons, and dxy + dx²−y² − (dxz + dyz)/2 − dz² is −0.05, with z along the axis of Vzz. These counts move charge from anions to cations, so they compare only between sites with like neighbours, and to about 0.03 electron. A positive imbalance makes Vzz more positive, but uneven p orbitals, which aren't counted, often outweigh it."]}, "run_times": {"this_property": ["r²SCAN single point with electric field gradients, 2 runs (9 atoms): 24 s (750 k-points) and 67 s (1,620 k-points) on 16 vCPUs.", "r²SCAN single point (9 atoms, 384 k-points): 20 s on 16 vCPUs (AMD EPYC).", "Together these used 30 vCPU-minutes."]}}